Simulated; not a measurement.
{"formula": "AgSO3", "space_group": "P2_1/c", "property": "dielectric response", "method": {"name": "r²SCAN perturbation theory, at 0 K", "program": "dft", "known_error": "In our tests against measurements, in r²SCAN, electronic permittivities under 5, in transition metals' compounds, were typically 10% off (4 crystals), and static ones under 20 were 4% off (85, mostly measured at room temperature)."}, "notes": ["The indices and the reflectance, at normal incidence, hold well below the gap and above the vibrations, and the polarisability is by Clausius and Mossotti's relation. A single permittivity is a mean over directions, and the single index and the reflectance follow from the mean electronic permittivity. The principal indices are listed lowest first, and the birefringence is their spread.", "Tensors have x along a and y in the plane of a and b, and a Born tensor is that of the atom at its site's listed position, with a row for each direction of the field. An element's sites are numbered in the structure's order.", "The listed frequencies are harmonic, at Γ and transverse, with each degenerate set given once. Stability away from Γ wasn't calculated.", "The remaining notes are on the crystal's structure and ground state.", "r²SCAN puts Cu's and Ag's filled d levels too high, so such a compound's gap is typically 0.8 to 1.5 eV too narrow, and can close."], "structure": {"cell": {"a": 5.707, "b": 6.04, "c": 10.19, "beta": 119.96}, "sites": [["Ag", "4e", 0.1984, 0.1162, 0.2559], ["S", "4e", 0.1527, 0.6215, 0.0663], ["O", "4e", 0.0068, 0.7798, 0.1092], ["O", "4e", 0.2373, 0.7116, 0.9638], ["O", "4e", 0.3629, 0.4958, 0.1937]], "relaxed_in": "r²SCAN", "starting_structure": "a calculated one from the Alexandria database"}, "values": {"static_permittivity": 6.47, "electronic_permittivity": 2.92, "ionic_permittivity": 3.55, "refractive_index": 1.71, "principal_refractive_indices": [1.691, 1.711, 1.726], "birefringence": 0.036, "reflectance_below_the_gap": 0.069, "electronic_polarisability_Å3_per_formula_unit": 7.09, "static_permittivity_tensor": [[5.52, 0, -0.29], [0, 6.76, 0], [-0.29, 0, 7.13]], "electronic_permittivity_tensor": [[2.89, 0, 0.05], [0, 2.93, 0], [0.05, 0, 2.95]], "born_charges_e": [{"site": "Ag", "mean": 1.38, "tensor": [[1.42, -0.08, -0.09], [-0.03, 1.38, -0.1], [0.09, -0.1, 1.35]]}, {"site": "S", "mean": 2.9, "tensor": [[2.87, -0.42, 0.11], [-0.29, 2.71, -0.24], [-0.38, 0.06, 3.12]]}, {"site": "O1", "mean": -1.49, "tensor": [[-1.43, 0.34, 0.29], [0.59, -1.78, -0.51], [0.59, -0.67, -1.26]]}, {"site": "O2", "mean": -1.36, "tensor": [[-1.45, -0.22, 0.4], [-0.33, -1.14, 0.46], [0.3, 0.14, -1.5]]}, {"site": "O3", "mean": -1.43, "tensor": [[-1.41, 0.15, -0.72], [-0.02, -1.17, 0.35], [-0.6, 0.48, -1.71]]}], "infrared_active_frequencies_cm-1": [35, 41, 51, 85, 93, 101, 108, 122, 130, 146, 151, 212, 213, 233, 272, 488, 489, 500, 501, 534, 553, 953, 963, 1177, 1180, 1212, 1256], "permittivity_that_each_adds": [0.01, 0.25, 0.03, 0.85, 0.56, 0.45, 0.08, 0.33, 0.0, 0.03, 0.15, 0.13, 0.05, 0.02, 0.0, 0.04, 0.0, 0.03, 0.03, 0.16, 0.09, 0.04, 0.03, 0.07, 0.05, 0.08, 0.01], "other_optical_frequencies_cm-1": [35, 42, 56, 66, 69, 72, 73, 92, 104, 115, 132, 143, 278, 281, 309, 311, 336, 355, 522, 523, 528, 534, 675, 676, 1061, 1063, 1158, 1169, 1195, 1200], "highest_polar_longitudinal_frequency_cm-1": 1270}, "ground_state": {"method": "r²SCAN", "program": "dft", "energy_above_hull_meV_per_atom": 62, "magnetic_order": "none"}, "notes_on_the_results": {"notes": ["Of the 3.55 that the ions add to the mean permittivity, 0.85 comes from the vibration at 85 cm⁻¹ (kinetic energy 42% Ag, 39% O and 19% S), 0.56 from that at 93 cm⁻¹ (38% O, 37% Ag and 25% S) and 0.45 from that at 101 cm⁻¹ (47% O, 34% Ag and 19% S). The lowest vibration that adds 0.1 or more is at 41 cm⁻¹ (61% Ag, 22% O and 17% S), and adds 0.25. The polar vibrations' mean frequency, weighted by what each adds and taken over inverse squares, is 91 cm⁻¹.", "The lowest optical vibration's kinetic energy is 61% Ag, 22% O and 17% S, and the highest one's 57% O and 43% S.", "The structure's symmetry forbids piezoelectricity."]}, "run_times": {"this_property": ["r²SCAN DFPT Γ-point phonons, permittivity and Born charges with their ground state (20 atoms, 36 k-points, further k-points of its own for the field's response): 84 s on 16 vCPUs (Intel Xeon)."]}}